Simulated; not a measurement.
{"formula": "BaLa2Se4", "space_group": "I-42d", "property": "Seebeck coefficient against doping and temperature", "of": {"carriers": "holes"}, "method": {"name": "Boltzmann equation at a constant relaxation time, on HSE06's bands with spin–orbit coupling, as our own script fitted them to its levels and r²SCAN's", "program": "The DFT code and BoltzTraP2 26.3.1", "known_error": "In our only tests with gaps over 1 eV in r²SCAN, on three oxides and TiCoSb, whose gaps reach 2.2 eV, it fell short of all 14 measured coefficients, typically by a third."}, "notes": ["BoltzTraP2 interpolated the bands from 138 k-points that symmetry leaves distinct, and misses further points near the edges by about 2 meV.", "Each mass is that of one parabolic band with as many holes and the same conductivity or Seebeck coefficient.", "The values without an axis are for grains of all orientations side by side.", "While one sign of carrier conducts, the coefficient depends on how the relaxation time changes with energy, and not on its length. The second set of values has scattering in proportion to the density of states, which in doped crystals missed measurements by more, nearly always falling short, and sometimes had the wrong sign.", "The highest power factor is sought among the dopings of 10¹⁷ to 10²¹ per cm³ that give the coefficient the carriers' own sign, and leave the Fermi level within 0.5 eV of the gap.", "Doping only moves the Fermi level in the static crystal's bands, which is crude at 10²¹ per cm³. Phonon drag and polarons are left out, and whether the crystal can be so doped or so heated isn't calculated.", "The remaining notes are on the crystal's structure and ground state.", "The gap in r²SCAN+rVV10 is typically 20 to 30% too narrow, by our tests."], "values": {"net_doping_per_cm3": [1e+18, 1e+19, 1e+20, 1e+21], "seebeck_coefficient_microvolt_per_K": {"300 K": [506, 316, 174, 79], "600 K": [669, 472, 286, 124], "900 K": [730, 532, 336, 151]}, "seebeck_coefficient_with_scattering_by_density_of_states_microvolt_per_K": {"300 K": [395, 204, 54, 36], "600 K": [535, 338, 159, 69], "900 K": [623, 425, 236, 97]}, "seebeck_coefficient_by_axis_microvolt_per_K": {"a": {"300 K": [504, 314, 173, 81], "600 K": [669, 472, 286, 125], "900 K": [730, 532, 337, 151]}, "c": {"300 K": [530, 338, 184, 63], "600 K": [665, 467, 277, 106], "900 K": [725, 527, 331, 151]}}, "conductivity_over_relaxation_time_1e18_per_ohm_m_s": {"300 K": [0.037, 0.36, 3.1, 24], "600 K": [0.027, 0.27, 2.6, 21], "900 K": [0.022, 0.22, 2.2, 19]}, "conductivity_over_relaxation_time_by_axis_1e18_per_ohm_m_s": {"a": {"300 K": [0.051, 0.5, 4.2, 32], "600 K": [0.037, 0.37, 3.5, 29], "900 K": [0.03, 0.3, 3.0, 26]}, "c": {"300 K": [0.0089, 0.088, 0.85, 6.3], "600 K": [0.007, 0.07, 0.67, 5.2], "900 K": [0.0056, 0.055, 0.54, 4.5]}}, "fermi_level_below_the_valence_band_top_eV": {"300 K": [-0.08, -0.02, 0.06, 0.18], "600 K": [-0.25, -0.13, 0.0, 0.16], "900 K": [-0.44, -0.27, -0.08, 0.13]}, "conductivity_mass_in_electron_masses": {"300 K": [0.76, 0.78, 0.91, 1.2], "600 K": [1.0, 1.1, 1.1, 1.3], "900 K": [1.3, 1.3, 1.3, 1.5]}, "seebeck_mass_in_electron_masses": {"300 K": [1.1, 1.2, 1.6, 2.7], "600 K": [1.9, 2.0, 2.1, 2.3], "900 K": [2.1, 2.1, 2.1, 2.0]}, "highest_power_factor_over_relaxation_time_1e10_W_per_m_K2_s": {"300 K": 16, "600 K": 34, "900 K": 44}, "doping_at_that_power_factor_per_cm3": {"300 K": 6e+20, "600 K": 6e+20, "900 K": 7e+20}, "seebeck_coefficient_at_that_power_factor_microvolt_per_K": {"300 K": 103, "600 K": 155, "900 K": 175}, "gap_of_these_bands_eV": 2.43}, "structure": {"cell": {"a": 9.277, "c": 9.211}, "sites": [["Ba", "4a", 0, 0, 0], ["La", "8d", 0.373, 0.25, 0.125], ["Se", "16e", 0.0775, 0.1694, 0.3107]], "relaxed_in": "r²SCAN+rVV10", "starting_structure": "a calculated one from the Materials Project"}, "ground_state": {"method": "r²SCAN+rVV10", "program": "dft", "energy_above_hull_meV_per_atom": 0, "magnetic_order": "none"}, "notes_on_the_results": {"notes": ["The bands are r²SCAN's, corrected by a fit to HSE06's own levels at 46 k-points. Near the edges the fit misses a point that is left out of it by about 14 meV, on average.", "The bands have a gap of 2.43 eV, against a gap of 2.07 eV in r²SCAN with spin–orbit coupling. HSE06 places f bands only roughly, so these results would be unreliable if the narrow f bands of La lay near a band edge, which this calculation doesn't tell.", "Within 0.3 eV of their top, the valence bands have maxima at Γ (one valley), at the zone-boundary point k = (1, 0, 0) (one valley, 0.12 eV lower) and at Γ (one valley, 0.14 eV lower). Here k is in the reciprocal axes of the conventional cell. Near the conduction band's bottom the fit misses one of HSE06's own levels by 37 meV. Valleys with a barrier of under 15 meV between them count as one."]}, "run_times": {"this_property": ["r²SCAN single point, 2 runs (14 atoms): 15 s (3×3×3 k-mesh) and 31 s (5×5×5 k-mesh) on 4 vCPUs (AMD EPYC).", "r²SCAN single point with band energies, 2 runs (14 atoms, 3×3×3 k-mesh): 26 s (bands at 12 k-points) and 47 s (bands at 38 k-points) on 4 vCPUs (AMD EPYC).", "r²SCAN+SOC single point with band energies, 6 runs (14 atoms, 3×3×3 k-mesh): from 10 s (bands at 4 k-points) to 82 s (bands at 44 k-points) on 16 vCPUs, summing to 4.3 min.", "Gaussian-process model of a hybrid's correction to the bands, 4 runs: 1 to 2 s each on 4 vCPUs (AMD EPYC), summing to 6 s.", "HSE06+SOC single point with band energies, 4 runs (14 atoms, 2×2×2 k-mesh, light settings): from 2.5 min (bands at 9 k-points) to 4.3 min (bands at 12 k-points) on 32 vCPUs (Intel Xeon), summing to 13 min.", "BoltzTraP2, band interpolation and Boltzmann transport (14 atoms, 30 bands, 138 irreducible k-points): 6 s on 4 vCPUs (AMD EPYC).", "BoltzTraP2, band interpolation and search for valleys (14 atoms, 30 bands, 138 irreducible k-points): 3 s on 4 vCPUs (AMD EPYC).", "Together these used 8.5 vCPU-hours."]}}